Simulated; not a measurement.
{"formula": "Sr3Mn2TiO9", "space_group": "P-3m1", "property": "dielectric response", "method": {"name": "r²SCAN+U (U = 1.7 eV on Mn and 1.4 eV on Ti) finite displacements for the vibrations and the Born charges, by forces and Berry phases, and HSE06 perturbation theory for the electronic permittivity, at 0 K, in its magnetic order", "program": "dft", "known_error": "In our tests of this method on magnetic insulators in which HSE06 gave a value, most of them with a U, the electronic permittivity was typically 5% from the measured one (12 crystals, whose mean errors reached 10%), and the static one typically 7% (15, many measured at room temperature, whose mean errors reached 21%)."}, "notes": ["Perturbation theory here doesn't take r²SCAN with spin, so the electronic permittivity is HSE06's, on the same structure.", "The indices and the reflectance, at normal incidence, hold well below the gap and above the vibrations, and the polarisability is by Clausius and Mossotti's relation. A single permittivity is a mean over directions, and the single index and the reflectance follow from the mean electronic permittivity. The principal indices are listed lowest first, and the birefringence is their spread.", "Tensors have x along a and y in the plane of a and b, and a Born tensor is that of the atom at its site's listed position, with a row for each direction of the field. An element's sites are numbered in the structure's order.", "The listed frequencies are harmonic, at Γ and transverse, with each degenerate set given once. Stability away from Γ wasn't calculated.", "The remaining notes are on the crystal's structure and ground state.", "In our tests on oxides, the gap in r²SCAN with a U missed measured ones by 0.5 eV on average, and was about as often too wide as too narrow.", "r²SCAN+U can choose the wrong magnetic order, or give one to a crystal that really has none."], "structure": {"cell": {"a": 5.42, "c": 6.64}, "sites": [["Sr", "1a", 0, 0, 0], ["Sr", "2d", "1/3", "2/3", 0.3279], ["Mn", "2d", "1/3", "2/3", 0.8353], ["Ti", "1b", 0, 0, 0.5], ["O", "3e", 0.5, 0, 0], ["O", "6i", 0.1694, 0.8306, 0.6698]], "relaxed_in": "r²SCAN+U (U = 1.7 eV on Mn and 1.4 eV on Ti)", "starting_structure": "a calculated one from the Alexandria database"}, "values": {"static_permittivity": 53.7, "electronic_permittivity": 6.13, "ionic_permittivity": 47.6, "refractive_index": 2.48, "principal_refractive_indices": [2.477, 2.477, 2.477], "birefringence": 0.001, "reflectance_below_the_gap": 0.18, "electronic_polarisability_Å3_per_formula_unit": 25.5, "static_permittivity_tensor": [[52.3, 0, 0], [0, 52.3, 0], [0, 0, 56.6]], "electronic_permittivity_tensor": [[6.13, 0, 0], [0, 6.13, 0], [0, 0, 6.14]], "born_charges_e": [{"site": "Sr1", "mean": 2.51, "tensor": [[2.59, 0, 0], [0, 2.59, 0], [0, 0, 2.36]]}, {"site": "Sr2", "mean": 2.54, "tensor": [[2.5, 0, 0], [0, 2.5, 0], [0, 0, 2.61]]}, {"site": "Mn", "mean": 6.1, "tensor": [[6.15, 0, 0], [0, 6.15, 0], [0, 0, 5.98]]}, {"site": "Ti", "mean": 7.96, "tensor": [[7.84, 0, 0], [0, 7.84, 0], [0, 0, 8.2]]}, {"site": "O1", "mean": -2.98, "tensor": [[-1.59, 0, 0], [0, -4.46, -2.0], [0, -1.85, -2.89]]}, {"site": "O2", "mean": -3.14, "tensor": [[-3.79, 1.18, -1.68], [1.18, -2.43, 0.97], [-1.74, 1.0, -3.18]]}], "infrared_active_frequencies_cm-1": [133, 136, 164, 171, 171, 242, 247, 296, 377, 379, 409, 453, 526, 532, 563, 784], "permittivity_that_each_adds": [1.39, 0.98, 0.04, 3.7, 6.62, 10.7, 21.1, 0.08, 0.17, 0.3, 0.02, 0.07, 1.56, 0.74, 0.09, 0.0], "other_optical_frequencies_cm-1": [137, 139, 146, 180, 189, 298, 353, 378, 432, 473, 545, 815], "highest_polar_longitudinal_frequency_cm-1": 801}, "ground_state": {"method": "r²SCAN+U", "program": "dft", "energy_above_hull_meV_per_atom": 11, "magnetic_order": "antiferromagnetic"}, "notes_on_the_results": {"notes": ["Of the 47.6 that the ions add to the mean permittivity, 21.1 comes from the vibration at 247 cm⁻¹ (kinetic energy 39% O, 38% Ti and 21% Mn), 10.7 from that at 242 cm⁻¹ (36% O, 35% Ti and 23% Mn) and 6.62 from that at 171 cm⁻¹ (51% Sr, 33% O and 14% Mn). The lowest vibration that adds 0.1 or more is at 133 cm⁻¹ (91% Sr), and adds 1.39. The polar vibrations' mean frequency, weighted by what each adds and taken over inverse squares, is 215 cm⁻¹.", "The lowest optical vibration's kinetic energy is 91% Sr, and the highest one's 96% O.", "The structure's symmetry forbids piezoelectricity.", "For comparison, the crystal was relaxed again and calculated wholly in PBEsol, with a U of 3.9 eV on Mn. Its volume there is 1.1% smaller. Its gap on the k-mesh is then 1.30 eV. That gives a mean electronic permittivity of 7.77 and a static one of 48.4, with the lowest vibration at 119 cm⁻¹. That relaxation, and any run in PBEsol with phonons or Berry phases, count in this record's times, but not in its values."]}, "run_times": {"this_property": ["r²SCAN+U finite-difference Γ-point phonons with their ground state (15 atoms, 100 k-points, spin-polarised): 2.3 min on 16 vCPUs (AMD EPYC).", "r²SCAN+U single point with Berry-phase polarisation (15 atoms, 180 k-points, spin-polarised): 36 s on 4 vCPUs (Intel Xeon).", "r²SCAN+U single point with Berry-phase polarisation, 12 runs (15 atoms, 180 k-points, spin-polarised): 11 to 45 s each on 16 vCPUs, summing to 3.8 min.", "HSE06 single point (15 atoms, 36 k-points, spin-polarised): 20 s on 16 vCPUs (AMD EPYC).", "HSE06 DFPT permittivity and Born charges with their ground state (15 atoms, 36 k-points, further k-points of its own for the field's response, spin-polarised): 69 s on 32 vCPUs (AMD EPYC).", "PBEsol+U single point, 2 runs (15 atoms, spin-polarised): 12 s (72 k-points) and 20 s (288 k-points) on 4 vCPUs (AMD EPYC).", "PBEsol+U relaxation (15 atoms, 72 k-points, spin-polarised, 5 steps): 20 s on 4 vCPUs (AMD EPYC).", "PBEsol+U single point with band energies (15 atoms, 288 k-points, bands at 78 k-points, spin-polarised): 20 s on 16 vCPUs (AMD EPYC).", "PBEsol+U single point with band energies (15 atoms, 288 k-points, bands at 32 k-points, spin-polarised): 31 s on 4 vCPUs (AMD EPYC).", "PBEsol+U DFPT Γ-point phonons, permittivity and Born charges with their ground state (15 atoms, 100 k-points, further k-points of its own for the field's response, spin-polarised): 91 s on 16 vCPUs (Intel Xeon).", "Together these used 3.0 vCPU-hours."]}}